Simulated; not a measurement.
{"material": "amorphous Ta₅₂Al₂₈Ti₂₀ oxide", "family": "amorphous high-κ oxides", "design": {"base": "Ta", "second": "Ti", "second_percent": 20, "third": "Al", "third_percent": 28, "fourth": null, "fourth_percent": 0, "nitrogen": 0}, "nominal_atomic_percent": {"Al": 8.97, "O": 67.95, "Ta": 16.67, "Ti": 6.41}, "method": "One cell of this glass, which learned potentials quenched from the melt and DFT then relaxed. One cell's values scatter about the glass's. Springs kept the hot anions from pairing. So fast a quench leaves more disorder than a real glass has, and the composition may really crystallise or unmix. VASP then calculated the cells in r²SCAN+rVV10 at one k-point, without spin. A cell counts as relaxed if no force is over 0.15 eV/Å. A learned potential proposes how the ions follow a strain or a field, and directions in which it slides are pinned. That can leave one cell's modulus a fifth too high. The moduli are Voigt's averages, an upper bound. Neighbours are counted within 1.32 times the cation's usual distance to its three nearest anions, and their means are over the cations. The mean bond length averages each kind of bond's median. The formation energy is from the elements' crystals and molecules, whose runs had their own cutoff and k-meshes, with no correction. The electrons' responses are plain r²SCAN's. The spectrum is of independent electrons on a finer mesh, with the empty bands raised by HSE06's shift. Tauc's line is fitted where α is 30,000 to 200,000 per cm, and no gap is given where it ends well below the cells' lowest transitions. The index is at 633 nm, from ε∞ in a finite field, with that spectrum's dispersion.", "check_against_measurements": {"summary": "Against measurements on dense films and bulk glasses of oxides and oxynitrides, this method's mean error, and its root-mean-square error in a change, were: density 1% low and 5% (45 cases); Young's modulus 18% low and 21% (29 cases); index 1% high and 3% (34 cases); dielectric constant κ 3% low and 37% (76 cases); Tauc gap 13% low and 23% (31 cases, and 1 with no value). Over amorphous materials of all sorts, they were 1% high and 2% for 50 bond lengths, and 1% high and 13% for 53 coordination numbers. No formation energy or thermal conductivity was compared.", "properties": {"density": {"bar": "met", "least_change_taken_as_resolved": "12%"}, "Young's modulus": {"bar": "missed, with an error in a change of 21% (23% among films), against a bar of 11% and 64% for predicting no change", "least_change_taken_as_resolved": "26%"}, "refractive index": {"bar": "missed, with an error in a change of 4.1% among films, against a bar of 3.5% and 19% for predicting no change", "least_change_taken_as_resolved": "7%"}, "dielectric constant κ": {"bar": "missed, with an error in a change of 37% (45% among films), against a bar of 15% and 90% for predicting no change", "least_change_taken_as_resolved": "57%"}, "Tauc gap": {"bar": "missed, with an error in a change of 23%, against a bar of 9% and 39% for predicting no change", "least_change_taken_as_resolved": "26%"}, "mean bond length": {"bar": "missed, with an error in a change of 2.7% among films, against a bar of 2% and 22% for predicting no change", "least_change_taken_as_resolved": "4%"}, "mean coordination number": {"bar": "missed, with an error in a change of 13% (15% among films), against a bar of 10% and 69% for predicting no change", "least_change_taken_as_resolved": "17%"}}}, "atoms_in_the_cell": {"Al": 9, "O": 68, "Ta": 17, "Ti": 6}, "density_g_per_cm3": 6.229, "youngs_modulus_gpa": 112.727, "mean_coordination": 5.438, "mean_bond_length_angstrom": 1.93, "formation_energy_ev_per_atom": -3.102, "static_dielectric_constant": 15.122, "refractive_index": 2.063, "tauc_gap_ev": 4.312, "bulk_modulus_gpa": 86.578, "shear_modulus_gpa": 43.931, "electronic_dielectric_constant": 4.091, "hse06_gap_between_levels_at_gamma_ev": 4.366, "failures": [], "structure_from_the_learned_potential": {"cubic_cell_side_angstrom": 10.83, "positions_angstrom": {"Al": [[6.374, 4.356, 0.695], [0.733, 8.785, 8.73], [7.155, 8.909, 4.872], [8.797, 9.226, 9.673], [3.783, 6.392, 7.703], [2.31, 0.568, 5.46], [10.231, 9.898, 5.957], [8.862, 6.378, 9.47], [0.277, 0.914, 3.461]], "O": [[2.538, 7.815, 3.568], [0.546, 4.387, 10.107], [3.043, 7.123, 6.278], [0.284, 7.426, 4.983], [9.501, 9.87, 0.545], [4.259, 0.086, 2.74], [7.796, 7.745, 10.282], [8.948, 9.136, 5.058], [6.26, 1.176, 0.447], [4.824, 10.211, 9.722], [7.562, 6.192, 7.935], [0.571, 10.568, 4.779], [8.421, 4.481, 9.192], [7.563, 7.864, 3.494], [0.145, 4.423, 6.138], [7.192, 9.679, 1.505], [2.38, 3.35, 8.385], [7.637, 1.767, 5.32], [10.267, 2.848, 8.541], [2.414, 8.556, 9.171], [2.769, 3.838, 5.772], [10.211, 5.945, 8.146], [10.382, 2.482, 4.247], [3.041, 9.836, 4.978], [2.652, 3.948, 0.465], [5.206, 2.089, 4.025], [4.869, 7.578, 8.529], [1.476, 1.109, 6.97], [6.205, 10.372, 4.782], [0.689, 9.016, 6.945], [5.382, 7.608, 0.288], [8.761, 6.466, 5.368], [10.43, 3.786, 1.459], [7.142, 1.441, 2.56], [7.718, 10.7, 9.849], [5.91, 4.627, 9.877], [1.364, 1.324, 9.931], [2.232, 5.945, 8.472], [5.314, 8.162, 2.763], [3.712, 1.515, 0.753], [7.07, 2.427, 8.891], [9.444, 5.586, 0.152], [5.222, 3.517, 1.68], [1.886, 1.811, 4.224], [8.968, 7.363, 1.711], [6.99, 5.791, 1.575], [9.656, 0.478, 6.853], [4.737, 4.902, 7.551], [10.641, 10.325, 9.115], [1.065, 9.381, 0.37], [6.083, 0.239, 7.419], [7.945, 4.008, 6.641], [5.683, 2.868, 6.827], [8.223, 8.878, 8.002], [7.987, 3.557, 0.776], [3.354, 8.928, 1.055], [0.973, 0.78, 1.853], [10.778, 8.652, 2.751], [1.111, 6.551, 1.047], [1.631, 4.489, 3.136], [4.4, 2.043, 9.015], [3.842, 1.355, 6.164], [9.368, 0.772, 2.732], [10.25, 7.917, 9.712], [9.552, 1.544, 0.044], [6.358, 8.003, 6.134], [10.001, 5.753, 3.226], [8.121, 4.005, 3.355]], "Ta": [[5.185, 1.71, 2.119], [6.602, 4.173, 8.169], [9.524, 7.537, 3.777], [3.781, 9.117, 2.853], [9.547, 3.516, 10.397], [9.263, 5.27, 6.605], [10.773, 8.028, 0.97], [8.053, 0.448, 1.047], [2.917, 2.411, 10.207], [0.026, 1.128, 8.077], [4.066, 8.615, 10.103], [8.478, 2.277, 3.778], [6.878, 7.762, 1.455], [6.143, 0.819, 9.171], [1.277, 3.58, 4.68], [1.946, 8.213, 5.322], [5.785, 1.158, 5.604]], "Ti": [[3.835, 3.055, 7.115], [6.753, 7.872, 7.812], [1.011, 4.728, 8.373], [1.204, 4.727, 1.268], [0.299, 0.241, 0.342], [8.855, 5.173, 1.907]]}}, "structure_relaxed_by_dft": {"cubic_cell_side_angstrom": 10.776, "positions_angstrom": {"Al": [[6.327, 4.332, 0.698], [0.72, 8.749, 8.698], [7.103, 8.84, 4.838], [8.794, 9.217, 9.621], [3.785, 6.355, 7.675], [2.272, 0.573, 5.45], [10.159, 9.848, 5.933], [8.84, 6.376, 9.435], [0.275, 0.937, 3.449]], "O": [[2.527, 7.74, 3.576], [0.553, 4.325, 10.035], [3.044, 7.058, 6.26], [0.268, 7.392, 4.989], [9.471, 9.822, 0.565], [4.231, 0.064, 2.712], [7.765, 7.733, 10.238], [8.884, 9.094, 5.018], [6.214, 1.205, 0.445], [4.815, 10.144, 9.708], [7.551, 6.191, 7.872], [0.553, 10.53, 4.762], [8.362, 4.511, 9.148], [7.521, 7.796, 3.468], [0.165, 4.424, 6.13], [7.156, 9.63, 1.535], [2.366, 3.326, 8.303], [7.586, 1.713, 5.322], [10.179, 2.874, 8.454], [2.402, 8.514, 9.098], [2.777, 3.854, 5.706], [10.186, 5.94, 8.121], [10.329, 2.49, 4.234], [3.013, 9.786, 4.997], [2.689, 3.985, 0.419], [5.136, 2.073, 4.027], [4.862, 7.52, 8.487], [1.423, 1.107, 6.938], [6.126, 10.277, 4.731], [0.672, 8.986, 6.923], [5.345, 7.521, 0.28], [8.711, 6.432, 5.317], [10.375, 3.745, 1.44], [7.085, 1.458, 2.557], [7.663, 10.633, 9.827], [5.853, 4.579, 9.823], [1.336, 1.319, 9.848], [2.256, 5.905, 8.475], [5.292, 8.067, 2.739], [3.639, 1.528, 0.763], [7.104, 2.4, 8.843], [9.432, 5.557, 0.157], [5.167, 3.531, 1.697], [1.884, 1.817, 4.204], [8.958, 7.325, 1.709], [6.982, 5.747, 1.56], [9.56, 0.48, 6.809], [4.721, 4.867, 7.483], [10.509, 10.257, 9.072], [1.083, 9.36, 0.322], [6.041, 0.19, 7.389], [7.905, 3.985, 6.59], [5.668, 2.826, 6.798], [8.239, 8.834, 7.946], [7.932, 3.524, 0.766], [3.325, 8.847, 1.064], [0.989, 0.802, 1.852], [10.766, 8.621, 2.752], [1.17, 6.54, 1.013], [1.655, 4.457, 3.06], [4.402, 2.036, 8.986], [3.799, 1.346, 6.163], [9.316, 0.78, 2.717], [10.204, 7.87, 9.68], [9.504, 1.53, 0.008], [6.313, 7.952, 6.113], [10.006, 5.705, 3.21], [8.081, 4.004, 3.363]], "Ta": [[5.117, 1.716, 2.114], [6.576, 4.134, 8.12], [9.483, 7.499, 3.755], [3.765, 9.037, 2.859], [9.488, 3.492, 10.328], [9.206, 5.266, 6.588], [10.751, 8.002, 0.968], [7.998, 0.444, 1.062], [2.892, 2.422, 10.13], [10.751, 1.134, 8.043], [4.037, 8.545, 10.06], [8.413, 2.266, 3.783], [6.845, 7.701, 1.44], [6.1, 0.823, 9.134], [1.266, 3.59, 4.625], [1.94, 8.166, 5.328], [5.733, 1.119, 5.584]], "Ti": [[3.812, 3.079, 7.047], [6.734, 7.872, 7.788], [1.007, 4.723, 8.3], [1.215, 4.72, 1.212], [0.302, 0.258, 0.347], [8.851, 5.116, 1.916]]}}, "run_times": ["melt and quench on the learned potential PET-MAD-S 1.6 (with VASP's single points, to correct its pressure), 6 runs (100 to 103 atoms): 3,232 to 6,723 s each on 4 vCPUs (AMD EPYC, Intel Xeon).", "r²SCAN+rVV10 relaxation in VASP, 6 runs (100 to 103 atoms): 343 to 2,572 s each on 16 vCPUs (AMD EPYC, Intel Xeon).", "r²SCAN response to a field in VASP, 4 runs (100 to 103 atoms): 913 to 1,736 s each on 16 vCPUs (AMD EPYC, Intel Xeon).", "r²SCAN+rVV10 force constants in VASP, 4 runs (100 to 103 atoms): 535 to 821 s each on 16 vCPUs (AMD EPYC).", "r²SCAN+rVV10 elastic constants in VASP, 6 runs (100 to 103 atoms): 516 to 1,811 s each on 16 vCPUs (AMD EPYC, Intel Xeon).", "HSE06 levels in VASP, 4 runs (100 to 103 atoms): 161 to 293 s each on 16 vCPUs (AMD EPYC, Intel Xeon).", "r²SCAN optical spectrum in VASP, 4 runs (100 to 103 atoms): 418 to 976 s each on 16 vCPUs (AMD EPYC, Intel Xeon)."]}